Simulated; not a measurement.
{"formula": "BiMnO3", "space_group": "C2/c", "property": "the optical frequencies, with the atoms that move in each", "method": {"name": "lattice dynamics at Γ, starting from the crystal as relaxed in revPBE+D3", "program": "our DFT code", "run_in": "revPBE+D3", "as_run": ["Our DFT code calculated the vibrations at Γ by perturbation theory in revPBE+D3, for the relaxed crystal, in its magnetic order."], "in_general": "The harmonic frequencies at the zone centre of the primitive cell are calculated in the ground state's own method and magnetic order, for a metal or an insulator. They leave out the longitudinal shift, anharmonicity and the rest of the zone, so they can't show that a crystal is stable. Against 15 or more crystals' measurements, r²SCAN's and HSE06's highest frequency was typically 2 or 3% off, more if soft. Our DFT code gives the force constants, or VASP the forces on displaced atoms, from which our own scripts take them. The scripts impose the crystal's symmetry and the acoustic sum rule, and find the modes.", "caveats": ["The ground state's runs didn't search the filling of the open d or f shell, so a state of lower energy, perhaps with a gap, may have been missed."]}, "notes": ["Our DFT code calculated the vibrations at Γ by perturbation theory in revPBE+D3, for the relaxed crystal, in its magnetic order."], "values": {"lowest_optical_vibration_at_Γ_in_cm⁻¹": 47, "highest_vibration_at_Γ_without_the_longitudinal_shift_in_cm⁻¹": 523}, "structure": {"cell": {"a": 9.568, "b": 5.532, "c": 9.706, "beta": 108.56}, "sites": [["Bi", "8f", 0.1331, 0.2189, 0.6268], ["Mn", "4c", 0.25, 0.25, 0], ["Mn", "4e", 0, 0.2361, 0.25], ["O", "8f", 0.0883, 0.1948, 0.0846], ["O", "8f", 0.1545, 0.4629, 0.3747], ["O", "8f", 0.1485, 0.0342, 0.8415]], "relaxed_in": "revPBE+D3", "starting_structure": "a calculated one from the Materials Project"}, "notes_on_the_results": {"notes": ["Optical vibrations at Γ in cm⁻¹, each with the element that has the largest share of its kinetic energy: 47 (80% Bi), 57 (72% Bi), 64 (89% Bi), 65 (84% Bi), 77 (47% Bi), 81 (56% O), 83 (86% Bi), 84 (64% Bi), 91 (94% Bi), 92 (92% Bi), 97 (95% Bi), 116 (71% O), 134 (38% Bi), 170 (50% O), 172 (56% O), 183 (83% O), 206 (46% O), 210 (54% O), 220 (48% O), 237 (95% O), 237 (62% Mn), 242 (86% O), 246 (75% O), 253 (85% O), 259 (55% O), 263 (89% O), 272 (76% O), 280 (72% Mn), 281 (66% Mn), 287 (51% Mn), 292 (71% O), 312 (62% O), 318 (55% Mn), 319 (56% O), 322 (90% O), 329 (67% Mn), 330 (97% O), 332 (97% O), 339 (55% Mn), 342 (50% O), 351 (92% O), 357 (91% O), 365 (90% O), 385 (94% O), 397 (88% O), 405 (82% O), 409 (99% O), 412 (97% O), 432 (86% O), 442 (96% O), 459 (100% O), 480 (93% O), 489 (99% O), 496 (96% O), 499 (97% O), 514 (92% O), 523 (88% O).", "Each element's frequency in cm⁻¹, if one of its atoms moved in every primitive cell, all in step, with the other atoms held, as a root mean square over sites and directions: Bi 104, Mn 278 and O 347. The root mean square of all the frequencies at Γ, with the three acoustic ones as zero, is 300 cm⁻¹."]}, "run_times": {"this_calculation": ["Our DFT code, revPBE+D3 DFPT Γ-point phonons with their ground state (20 atoms, 405 k-points, spin-polarised): 2.0 h on 16 vCPUs (AMD EPYC)."]}}